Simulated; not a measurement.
{"formula": "GaAl3N4", "space_group": "Pmn2_1", "property": "lattice thermal conductivity", "of": {"temperature_K": 300}, "method": {"name": "the phonons' Boltzmann equation with three-phonon, four-phonon and isotope scattering, and wave-like tunnelling between branches, on forces from r²SCAN", "program": "The DFT code, phono3py 4.13 and FourPhonon 1.3, with our own scripts for the force constants", "known_error": "In our test of r²SCAN near 300 K on 44 crystals that are bonded in three dimensions, it lay typically 13% above single crystals' measured values and 50% above polycrystals', and one in ten was off by a factor of 2."}, "notes": ["Ga and Al are ordered here on sites with like surroundings, over which a real sample may mix them at random. The conductivity is the ordered model's. Scattering by disorder is left out, so the disordered alloy's may be several times lower, above all where it mixes unlike masses.", "The conductivity is a mean over directions, for the perfect lattice as it is at 0 K, whether or not that survives to this temperature.", "The force constants were fitted to the forces in 86 randomly displaced supercells, with Born charges found by perturbation theory with r²SCAN.", "The strongest bonds set the cubic forces' share, which says little of a loosely held atom.", "The carriers' medians are weighted by the heat that each mode carries, and that of the free path needn't be the product of the other two. These medians follow whichever modes still carry the heat, so more scattering can raise them.", "Branches are counted from the lowest at each wavevector.", "The phonons' mesh has 441 wavevectors, and a listed mode's share of the heat is that of all its equivalent wavevectors together. The modes nearest Γ also stand for the longer waves that the mesh misses, so their shares, and those of the lowest frequencies, depend on the mesh.", "The grains' walls are taken to scatter every phonon.", "Wavevectors q are in the reciprocal axes of the conventional cell.", "The remaining notes are on the crystal's structure and ground state.", "The gap in r²SCAN is typically 20 to 30% too narrow, by our tests."], "structure": {"cell": {"a": 6.248, "b": 5.41, "c": 5.039}, "sites": [["Ga", "2a", 0, 0.1661, 0], ["Al", "2a", 0, 0.8314, 0.4996], ["Al", "4b", 0.2499, 0.3339, 0.4995], ["N", "2a", 0, 0.1651, 0.3899], ["N", "2a", 0, 0.8248, 0.876], ["N", "4b", 0.2444, 0.6631, 0.3758]], "relaxed_in": "r²SCAN", "starting_structure": "a calculated one from the Alexandria database"}, "values": {"conductivity_W_per_m_K": 120, "conductivity_by_axis_W_per_m_K": {"a": 120, "b": 110, "c": 120}, "isotopically_pure_conductivity_W_per_m_K": 120, "conductivity_in_100_nm_grains_W_per_m_K": 30, "lattice_thermal_diffusivity_mm2_per_s": 49, "isochoric_heat_capacity_MJ_per_m3_K": 2.43, "heat_carriers": {"median_free_path_nm": 550, "median_speed_km_per_s": 5.2, "median_lifetime_ps": 93, "percent_of_heat_capacity_that_carries_half_the_heat": 0.72}, "frequency_below_which_heat_is_carried_cm-1": {"50%": 100, "90%": 283}, "percent_of_heat_by_frequency_cm-1": {"0 to 50": 17, "50 to 100": 31, "100 to 150": 28, "150 to 200": 11, "200 to 250": 1, "250 to 300": 4, "300 to 350": 4, "over 350": 5}, "percent_of_heat_by_branch": {"1": 31, "2": 31, "3": 22, "4": 2, "5": 1, "6": 0, "7 to 48": 13}, "modes_that_carry_the_most_heat": [{"branch": 2, "at": "q = (0, 0, 1/9)", "equivalent_wavevectors": 2, "frequency_cm-1": 39, "speed_km_per_s": 5.2, "lifetime_ps": 860, "percent_of_heat": 3.6}, {"branch": 1, "at": "q = (0, 0, 1/9)", "equivalent_wavevectors": 2, "frequency_cm-1": 38, "speed_km_per_s": 5.1, "lifetime_ps": 820, "percent_of_heat": 3.3}, {"branch": 2, "at": "q = (1/7, 0, 0)", "equivalent_wavevectors": 2, "frequency_cm-1": 43, "speed_km_per_s": 5.6, "lifetime_ps": 620, "percent_of_heat": 3.1}, {"branch": 3, "at": "q = (1/7, 0, 0)", "equivalent_wavevectors": 2, "frequency_cm-1": 74, "speed_km_per_s": 9.5, "lifetime_ps": 220, "percent_of_heat": 3.1}, {"branch": 2, "at": "q = (0, 1/7, 0)", "equivalent_wavevectors": 2, "frequency_cm-1": 49, "speed_km_per_s": 5.4, "lifetime_ps": 530, "percent_of_heat": 3.0}, {"branch": 3, "at": "q = (1/7, 0, 1/9)", "equivalent_wavevectors": 4, "frequency_cm-1": 99, "speed_km_per_s": 9.0, "lifetime_ps": 120, "percent_of_heat": 2.8}, {"branch": 3, "at": "q = (0, 1/7, 0)", "equivalent_wavevectors": 2, "frequency_cm-1": 85, "speed_km_per_s": 9.5, "lifetime_ps": 150, "percent_of_heat": 2.5}, {"branch": 1, "at": "q = (1/7, 0, 0)", "equivalent_wavevectors": 2, "frequency_cm-1": 41, "speed_km_per_s": 5.4, "lifetime_ps": 530, "percent_of_heat": 2.5}], "heat_capacity_weighted_anharmonic_linewidth_percent_of_frequency": 0.26, "cubic_forces_at_classical_thermal_displacements_percent_of_harmonic": 12, "four_phonon_percent_of_heat_carrying_phonons_scattering": 2, "tunnelling_percent_of_conductivity": 0}, "ground_state": {"method": "r²SCAN", "program": "dft", "energy_above_hull_meV_per_atom": 2, "magnetic_order": "none"}, "notes_on_the_results": {"notes": ["The conductivity would be 2% higher without four-phonon scattering, and 1% lower in the relaxation-time approximation.", "Our own correction for the longest sound waves, which phono3py's mesh samples poorly, gives 18% of the conductivity.", "A separate calculation of its harmonic spectrum, by frozen waves, found no imaginary mode at its own wavevectors."]}, "run_times": {"this_property": ["Drawing of randomly displaced supercells: 3 s on 4 vCPUs (Intel Xeon).", "r²SCAN single point, 56 runs: from 5 s (64 atoms, 2×2×2 k-mesh) to 13 s (80 atoms, 12 k-points) on 16 vCPUs (AMD EPYC), summing to 7.6 min.", "r²SCAN single point, 34 runs: from 8 s (48 atoms, 2×2×2 k-mesh) to 17 s (64 atoms, 6 k-points) on 4 vCPUs (AMD EPYC), summing to 7.0 min.", "r²SCAN DFPT permittivity and Born charges with their ground state (16 atoms, 54 k-points, 54-point k-mesh for the density and further k-points of its own for the field's response): 11 s on 16 vCPUs (AMD EPYC).", "phono3py and FourPhonon, phonon Boltzmann transport with three-phonon scattering and randomly sampled four-phonon processes, after a fit of force constants to given forces (16 atoms, 441 three-phonon q-points): 3.3 min on 16 vCPUs (Intel Xeon).", "Together these used 3.4 vCPU-hours."]}}